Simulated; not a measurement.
{"material": "amorphous Nb₅₉Ti₁₈Ba₁₃Si₁₀ oxide", "nominal_atomic_percent": {"Ba": 4.11, "Nb": 18.64, "O": 68.4, "Si": 3.16, "Ti": 5.69}, "how_its_cells_were_made": "The learned potential PET-MAD-S 1.6 cooled 6 melts of about 99 atoms (starting temperature 3300 to 3700 K) at 72 to 82 K/ps, with its pressure corrected to DFT's, to 45% of their starting temperature, and then to 300 K in a few ps. VASP, in r²SCAN+rVV10 without spin, then relaxed each glass's atoms and volume at 0 K. Springs kept the hot anions from pairing. So fast a quench leaves more disorder than a real glass has, and the composition may really crystallise or unmix.", "cells": 6, "density": {"method": "The volume that VASP's r²SCAN+rVV10 gave after the learned potential's quench.", "known_error": "It was 4% from the measured density (root mean square) in 45 oxide glasses and dense films.", "g_per_cm3": 4.31}, "thermal_conductivity": {"method": "Calculated by the harmonic theory of Allen and Feldman, in r²SCAN+rVV10 without spin, by our plane-wave PAW DFT code. That relaxed each cell's atoms again at its volume, to 0.003 eV/Å, and found its force constants by perturbation theory, at 500 eV and Γ. They were interpolated to 4×4×4 wavevectors, with the long-ranged forces of the Born charges. A mode's diffusivity sums its couplings to the others by the heat flux, and we gave that sum's delta function a Gaussian's standard deviation of 1.1 to 1.2 meV, which is four spacings of the lower half of the modes. The modes have Bose–Einstein statistics, and the structure is frozen at every temperature. Anharmonicity, the long free paths of sound waves, any electrons' heat and a film's interfaces are left out.", "known_error": "It usually reads low, and it failed its check on films. For about 55 bulk oxide glasses at room temperature, it gave a median 0.8 of the measured value, and 0.65 to 1.1 for eight in ten. About a quarter of those were measured as diffusivities, which we multiplied by our own heat capacities. For 19 oxide and nitride films the median was 0.8 too, but that range was 0.5 to 1.6, and it predicted the changes between one laboratory's films no better than assuming none. In–Zn and In–Ga–Zn oxides read 0.45 to 0.75, and no oxide of Hf or Zr could be checked. Other temperatures are nearly unchecked, and the cold values can be much lower still, as Si₃N₄'s was at 100 K.", "numerical_tests": "In tests on three to fourteen oxide cells each, other k-points, a higher cutoff or HSE06 moved the value at 300 K by under 2%. Twice the atoms moved Al₂O₃'s by 2%, and SiO₂'s by −1 ± 8%. VASP's force constants, with our own sum, agreed within 3% in two cells.", "cautions": ["Some of these results are doubtful; see the notes after them."], "at_300_k_w_per_m_k": 0.73, "its_standard_error_over_the_cells": 0.03, "by_cell_at_300_k_w_per_m_k": {"1": 0.761, "2": 0.837, "3": 0.731, "4": 0.739, "5": 0.601, "6": 0.709}, "thermal_diffusivity_at_300_k_mm2_per_s": 0.347, "by_temperature_w_per_m_k": {"100 K": 0.373, "150 K": 0.509, "200 K": 0.606, "250 K": 0.677, "300 K": 0.73, "400 K": 0.799, "500 K": 0.84, "600 K": 0.865}, "notes_on_the_results": {"cautions": ["In cells 1 and 4, some interpolated modes away from Γ are imaginary, and are left out."]}}, "minimum_thermal_conductivity": {"method": "Cahill and Pohl's formula, for comparison, with the speeds of sound from Voigt's averages of VASP's r²SCAN+rVV10 elastic constants. For those a learned potential proposed how the ions follow a strain.", "known_error": "For about 75 oxides and nitrides, the value at 300 K was a median 1.0 times the measured one, and 0.7 to 1.6 for eight in ten. Such cells' Young's moduli average about a fifth under the measured ones, so the speeds are probably a tenth low.", "longitudinal_and_transverse_speeds_km_per_s": [4.73, 2.55], "at_300_k_w_per_m_k": 0.84, "at_high_temperature_w_per_m_k": 0.92}, "thermodynamics": {"method": "Our harmonic sums over the same r²SCAN+rVV10 modes of our DFT code, at constant volume.", "known_error": "They weren't checked against measurements. They leave out anharmonicity, expansion, the glass transition and the configurational entropy.", "heat_capacity_j_per_g_k": {"100 K": 0.207, "150 K": 0.307, "200 K": 0.385, "250 K": 0.443, "300 K": 0.488, "400 K": 0.547, "500 K": 0.583, "600 K": 0.605}, "vibrational_entropy_at_300_k_j_per_k_and_mole_of_atoms": 19.8, "zero_point_energy_mev_per_atom": 73.1}, "vibrations": {"method": "Our sums over the same harmonic r²SCAN+rVV10 modes and Allen–Feldman diffusivities of our DFT code, with the cells pooled. A participation ratio is 1 where all atoms share a mode's energy equally.", "known_error": "They weren't checked against measurements. In four cells of various glasses, VASP's wavenumbers agreed within about 5 cm⁻¹ (root mean square). So small a cell describes the lowest band poorly, and overstates a localised mode's participation ratio.", "columns": ["per cent of the modes", "their mean diffusivity in mm²/s", "per cent of the conductivity at 300 K", "their mean participation ratio at Γ", "per cent of the infrared intensity at Γ, by the Born charges of every cell"], "by_wavenumber_per_cm": {"0 to 100": [10.2, 0.54, 21.4, 0.22, 1.2], "100 to 200": [16.8, 0.401, 25.4, 0.41, 5.4], "200 to 300": [17.3, 0.342, 20.7, 0.43, 12.7], "300 to 400": [14.2, 0.282, 12.6, 0.4, 12.5], "400 to 500": [11.4, 0.221, 6.9, 0.3, 14.4], "500 to 600": [8.6, 0.24, 4.7, 0.25, 17.8], "600 to 700": [7.1, 0.27, 3.6, 0.22, 14.5], "700 to 800": [4.1, 0.366, 2.2, 0.23, 8.1], "800 to 900": [4.8, 0.281, 1.6, 0.19, 6.7], "900 to 1000": [4.0, 0.188, 0.7, 0.11, 4.5], "1000 to 1100": [1.4, 0.134, 0.1, 0.06, 2.0], "1200 to 1300": [0.1, 0.018, 0.0, 0.02, 0.1]}}, "dielectric_response": {"method": "Perturbation theory in r²SCAN+rVV10 by our DFT code, on a shifted 2×2×2 mesh, with the ions' part from the harmonic modes at Γ. One soft mode can dominate that part in a cell, so these are medians over every cell.", "known_error": "These weren't themselves checked against measurements. In 356 oxide cells both constants were a median 2% above those of a method in VASP, whose static constant erred by about 25% against measured oxides. That one was 1.6 to 1.8 times too high for five of nine films with much La or Zr, and only 0.4 to 0.6 of the four highest measured constants, those of Nb₂O₅, SrTa₂O₆, LaLuO₃ and a bismuth borate.", "electronic_dielectric_constant": 4.18, "static_dielectric_constant": 23.6, "mean_born_charges_e": {"Ba": 2.96, "Nb": 5.89, "O": -2.38, "Si": 3.95, "Ti": 4.94}}, "run_times": ["r²SCAN+rVV10 relaxation, perturbation theory with a field and Allen–Feldman sums in our DFT code, 6 runs (98 to 102 atoms): 535 to 713 s each on 16 vCPUs (AMD EPYC)."]}